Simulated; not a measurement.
{"formula": "ZnGe(PO4)2", "space_group": "C2/m", "property": "spin–orbit splittings at the band edges", "method": {"name": "r²SCAN with spin–orbit coupling", "program": "dft", "known_error": "In our tests on 11 semiconductors with no atom heavier than tellurium, r²SCAN's split-off energies were typically 5% under the measured ones (in Carrier and Wei, arXiv:cond-mat/0403409), while its gaps are usually too narrow, and its spin splittings have had only one test against measurement (Sakano et al., arXiv:1205.3005)."}, "notes": ["The bands, and so the gap, were made self-consistent with spin–orbit coupling, with no atom moved.", "The crystal has an inversion, which with time reversal keeps every level twofold, so no band's spins are split.", "Coordinates of k are in the reciprocal axes of the conventional cell.", "The remaining notes are on the crystal's structure and ground state.", "The gap in r²SCAN is typically 20 to 30% too narrow, by our tests."], "structure": {"cell": {"a": 7.712, "b": 5.146, "c": 6.493, "beta": 93.41}, "sites": [["Zn", "2a", 0, 0, 0], ["Ge", "2c", 0, 0, 0.5], ["P", "4i", 0.3428, 0, 0.2716], ["O", "4i", 0.2322, 0, 0.4594], ["O", "4i", 0.2429, 0, 0.0668], ["O", "8j", 0.0374, 0.2541, 0.7135]], "relaxed_in": "r²SCAN", "starting_structure": "a calculated one, made by putting other elements into a structure from the Materials Project or the Crystallography Open Database and relaxing it with the learned potential PET-OMat"}, "values": {"r²SCAN_gap_without_the_coupling_eV": 3.88, "r²SCAN_gap_with_the_coupling_eV": 3.88, "valence_top_at": "zone-boundary point k = (1, 0, 0)", "conduction_bottom_at": "Γ", "valence_spin_splitting_meV": 0, "valence_spin_splitting_coefficient_α_eV_Å": 0, "conduction_spin_splitting_meV": 0, "conduction_spin_splitting_coefficient_α_eV_Å": 0}, "ground_state": {"method": "r²SCAN", "program": "dft", "energy_above_hull_meV_per_atom": 23, "magnetic_order": "none"}, "notes_on_the_results": {"notes": ["Without the coupling, neither edge is a threefold level that lies clear of the other bands, so no split-off energy is given."]}, "run_times": {"this_property": ["r²SCAN+SOC single point with band energies (12 atoms, 75 k-points, with a search for the band edges over many further k-points): 11 s on 16 vCPUs (AMD EPYC)."]}}